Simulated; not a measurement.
{"formula": "PdAl", "space_group": "P2_13", "property": "optical response and colour of a metal", "method": {"name": "r²SCAN", "program": "our DFT code", "known_error": "In our tests on 21 metals, its reflectance near 633 nm missed the measured one by 4 percentage points in the median, but by 19 to 28 in copper, TiN and AuAl₂, and in an earlier test by 38 in VN."}, "notes": ["The spectrum is that of independent particles, without local fields or spin–orbit coupling. The free electrons' damping isn't calculated, but taken as 0.1 eV. The transitions between bands are smeared by 0.1 eV, and their lifetimes, which would smooth peaks and dips, are left out.", "A reflectance is a flat surface's at normal incidence, and the colour is that of its mirror reflection in daylight. They and ε are means over polarisations. The film is free-standing and has that mean ε, and the sunlight is AM1.5G. The sphere is far smaller than the wavelength, and a value for a range is a mean over photon energy. The dip is the lowest clear local minimum from 390 to 750 nm, and its place is only rough.", "The lowest plasmon is taken as the first energy at which ε₁ rises through zero with an ε₂ under 2, or under 5 if that zero is sharp. The strongest peak of energy loss can lie far higher. Over 8 eV ε₁ often grazes zero, so the plasmon can be many eV wide, and another zero could have counted. Its energy hasn't been tested against measurement."], "caution": "The crystal's structure or ground state is in some doubt; see the notes after the results.", "structure": {"cell": {"a": 4.865}, "sites": [["Pd", "4a", 0.1023, 0.1023, 0.1023], ["Al", "4a", 0.4056, 0.4056, 0.4056]], "relaxed_in": "r²SCAN", "starting_structure": "a calculated one from the Materials Project"}, "values": {"unscreened_plasma_energy_of_free_electrons_eV": 4.24, "lowest_plasmon_eV": 18.89, "interband_onset_eV": null, "reflectance_percent": {"450 nm": 44, "550 nm": 47, "633 nm": 56, "650 nm": 56}, "permittivity_at_633_nm": {"ε1": -3.6, "ε2": 17}, "dip_in_reflectance": {"wavelength_nm": 520, "reflectance_percent": 37}, "interband_ε2": {"0.5 eV": 17, "0.75 eV": 38, "1 eV": 44, "1.25 eV": 30, "1.5 eV": 26, "2 eV": 17, "3 eV": 17, "5 eV": 6.6}, "plasmonic_quality_−ε1/ε2_at_633_nm": 0.21, "colour_CIELAB": {"L*": 75, "a*": 11, "b*": 4, "C*": 12}, "sunlight_absorbed_by_an_opaque_piece_percent": 43, "daylight_through_a_10_nm_film_percent": 35, "absorption_of_a_small_sphere_in_water_um2_per_um3": {"400 to 700 nm": 16, "700 to 1350 nm": 5.0}, "mean_interband_ε2_from_800_to_2500_nm": 33}, "ground_state": {"method": "r²SCAN", "program": "our DFT code", "energy_above_hull_meV_per_atom": 0, "magnetic_order": "none"}, "notes_on_the_results": {"notes": ["The mean ε₁ first rises through zero at 0.62 eV, but with an ε₂ of 19 that is too damped to count as a plasmon. The lowest zero that is sharp, or has little loss, is the plasmon at 18.89 eV.", "Up to 8 eV, the mean ε₂ of the transitions between bands has local peaks of 61 at 0.9 eV and 17 at 3.0 eV. It is already over 1 at 0.3 eV, the lowest energy that is looked at, so no onset is given. A clear window, in which it stays under 1 just above the plasmon, is looked for only where the plasmon lies under 5 eV.", "Between 0.5 and 5 eV, a small sphere of it in water absorbs with its most prominent peak at 2.28 eV, where its cross-section for each volume is 24 μm² per μm³ and ε is −1.1 + 9.7i. By 5 eV that cross-section has risen further, to 73. The sphere's plasmon needs ε₁ near −3.5 and a small ε₂.", "The remaining notes are on the crystal's structure and ground state.", "Only estimates put some other structures of this formula higher, so one may still be lower. They rest partly on a stored DFT result in VASP's r²SCAN+rVV10, shifted by a fit to the scale of our DFT code's r²SCAN, and partly on a structure that a learned potential relaxed, and DFT didn't."]}, "run_times": {"this_property": ["Our DFT code, r²SCAN single point with independent-particle optics (8 atoms, 500 k-points, 56 empty bands): 6.5 min on 4 vCPUs (Intel Xeon)."]}}